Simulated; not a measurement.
{"formula": "ZnIn2Se3S", "space_group": "P1", "property": "Bader charges", "method": {"name": "r²SCAN+rVV10, with Bader's analysis of the density", "program": "our DFT code", "known_error": "In our tests on over 100 crystals, our DFT code's and VASP's mean charges of an element differed by 0.01 e in the median, and by about 0.3 e at most, in perchlorates, where our DFT code's match a calculation with all the electrons."}, "notes": ["A Bader charge is not an oxidation state: in a salt it's usually smaller, and in an alloy it also counts how the atoms share the space.", "Our own script averages the atoms' charges, and gives any maximum of the density on a bond between two like atoms of a non-metal or metalloid to those atoms.", "The remaining notes are on the crystal's structure and ground state.", "The gap in r²SCAN+rVV10 is typically 20 to 30% too narrow, by our tests."], "values": {"mean_charges_e": {"Zn": 0.84, "In": 1.17, "Se": -0.76, "S": -0.91}, "mean_basin_volumes_Å3": {"Zn": 14.4, "In": 20.2, "Se": 32.5, "S": 29.6}}, "structure": {"cell": {"a": 5.64, "b": 5.649, "c": 6.952, "alpha": 66.15, "beta": 66.18, "gamma": 89.61}, "sites": [["Zn", "1a", 0, 0, 0], ["In", "1a", 0.5071, 0.4895, 0.0034], ["In", "1a", 0.756, 0.2444, 0.5091], ["Se", "1a", 0.1366, 0.0735, 0.2685], ["Se", "1a", 0.3513, 0.8616, 0.7384], ["Se", "1a", 0.6067, 0.6475, 0.2692], ["S", "1a", 0.9011, 0.3707, 0.7541]], "relaxed_in": "r²SCAN+rVV10", "starting_structure": "a calculated one from the Open Quantum Materials Database"}, "ground_state": {"method": "r²SCAN+rVV10", "program": "our DFT code", "energy_above_hull_meV_per_atom": 10, "magnetic_order": "none"}, "run_times": {"this_property": ["Our DFT code, r²SCAN+rVV10 single point with Bader charges (7 atoms, 240 k-points): 19 s on 16 vCPUs (AMD EPYC)."]}}